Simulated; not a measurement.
{"formula": "CuZnRhF6", "space_group": "P4_2nm", "property": "refractive index and optical absorption", "method": {"name": "r²SCAN by independent particles, moved to HSE06's gap, without excitons, local fields, phonons or spin–orbit coupling", "program": "dft"}, "notes": ["The onsets share the error of HSE06's gap. In our tests on 13 compounds of Ru, Rh or Os without moments, to which it gave under 2.3 eV, HSE06's gap was always wider than the measured one, by 0.35 eV on average.", "The remaining notes are on the crystal's structure and ground state.", "r²SCAN puts Cu's and Ag's filled d levels too high, so such a compound's gap is typically 1 to 2 eV too narrow, and can close."], "caution": "Some of these results are doubtful; see the notes after them.", "values": {"refractive_index_at_long_wavelengths": 2.54, "electronic_permittivity": 6.46, "refractive_index_at_589_nm": 0.45, "refractive_index_at_589_nm_by_polarisation": {"across c": 0.32, "along c": 0.88}, "birefringence_at_long_wavelengths": 0.211, "birefringence_at_589_nm": 0.569, "abbe_number": null, "onset_of_direct_absorption_at_1_per_μm_eV": 1.36, "onset_above_band_gap_eV": 0.09, "onset_of_direct_absorption_at_10_per_μm_eV": 1.43, "direct_absorption_at_589_nm_per_μm": 42, "efficiency_of_an_ideal_solar_cell_0.5_μm_thick_by_direct_absorption_percent": 30.1}, "structure": {"cell": {"a": 4.752, "c": 9.571}, "sites": [["Cu", "2a", 0, 0, 0], ["Zn", "2a", 0, 0, 0.3305], ["Rh", "2a", 0, 0, 0.665], ["F", "4c", 0.1915, 0.1915, 0.5018], ["F", "4c", 0.1997, 0.1997, 0.825], ["F", "4c", 0.1996, 0.1996, 0.1688]], "relaxed_in": "r²SCAN", "starting_structure": "a calculated one from the Alexandria database"}, "ground_state": {"method": "r²SCAN", "program": "dft", "energy_above_hull_meV_per_atom": 97, "magnetic_order": "none"}, "notes_on_the_results": {"notes": ["The shift to HSE06's gap, of 0.85 eV, is probably set by d or f levels. It would then be false for the other transitions, and this spectrum far from the real one.", "Every transition is moved up by 0.85 eV, which makes the least direct gap 1.36 eV, as in HSE06. The band gap in HSE06 is 1.28 eV, and without phonons nothing is absorbed between the two.", "The transition across r²SCAN's least direct gap, at A, is weak: its Kane energy 2|p|²/m is 0.14 eV, as a mean over polarisations (0.21 across c and 0.00 along c). That is summed over the 2 transitions within about 0.03 eV of the lowest. No transition at that point up to 3.0 eV higher has a mean Kane energy of 1 eV. But absorption is strong just above that gap, so the transition across the least direct gap doesn't describe the edge.", "The polarisations' onsets lie close together: their spread, from where one reaches 1 per μm to where all do, is 0.05 eV.", "Up to 8 eV, the mean ε₂, smoothed by 0.1 eV, has peaks of 20 at 1.7 eV, 2.8 at 2.5 eV, 0.73 at 3.6 eV and 1.9 at 6.2 eV.", "Light of 589 nm lies above the direct gap, so the index there is the real part of a complex one, which we haven't tested and which can change fast with the wavelength. The mean index doesn't rise from 656 nm to 486, where it is 1.85 and 0.68, so it has no Abbe number.", "Sunlight (AM1.5G) offers 36.4 mA/cm² above the band gap of 1.28 eV, of which a film 500 nm thick on a mirror, with no reflection at its front, absorbs 33.3 by direct transitions. With only the radiative loss of a perfect absorber with that gap, a film's efficiency would be 30.1%. That is as uncertain as the absorption near the edge.", "The shift exceeds the gap that it corrects, so the strength of the absorption near the edge is uncertain."], "on_the_method": {"known_error": "In our test on pyrite, in which so large a shift was set by d levels, this method put the edge of absorption over 1 eV too high."}}, "run_times": {"this_property": ["HSE06 single point with band energies (18 atoms, 64 k-points, bands at 1 k-point): 36 s on 16 vCPUs (AMD EPYC).", "r²SCAN single point with independent-particle optics (18 atoms, 144 k-points, 150 bands, k·p interpolation between the k-points): 76 s on 4 vCPUs (AMD EPYC).", "r²SCAN single point with independent-particle optics (18 atoms, 144 k-points, 1 k-point for the optics, 33 empty bands): 43 s on 4 vCPUs (AMD EPYC).", "Together these used 18 vCPU-minutes."]}}